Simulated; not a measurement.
{"formula": "MgSnAs2", "space_group": "I-42d", "property": "piezoelectric response", "method": {"name": "r²SCAN+rVV10, from the Berry phases and stresses of strained cells, the Born charges and the vibrations at Γ, at 0 K, with the response to a field in r²SCAN", "program": "dft", "known_error": "In our tests of r²SCAN on three crystals like wurtzite, d₃₃ was 2 to 20% from the measured one, and a soft crystal's coefficients, or those whose electrons' and atoms' parts largely cancel, can be much further off."}, "notes": ["The coefficients are the independent ones of one domain, in Voigt's notation, with x along a and y in the plane of a and b. e is for a held strain, and d for a free crystal.", "The values leave out spin–orbit coupling."], "caution": "Some of these results are doubtful; see the notes after them.", "values": {"largest_longitudinal_e_C_per_m2": 0.08, "largest_longitudinal_d_pC_per_N": 1.2, "largest_shear_d_pC_per_N": 2.4, "size_of_hydrostatic_d_pC_per_N": 0.0, "largest_longitudinal_g_mV_m_per_N": 11.7, "largest_thickness_coupling_k2_percent": 0.1, "largest_shear_thickness_coupling_k2_percent": 0.2, "largest_clamped_film_e31f_C_per_m2": 0.09, "largest_harvesting_figure_GPa": 0.1, "e_C_per_m2": {"e14": 0.09, "e36": 0.05}, "d_pC_per_N": {"d14": 2.4, "d36": 1.6}, "elastic_constants_GPa": {"C11": 76.2, "C12": 43.8, "C13": 45.5, "C33": 74.0, "C44": 34.9, "C66": 31.5}}, "structure": {"cell": {"a": 6.074, "c": 11.864}, "sites": [["Mg", "4a", 0, 0, 0], ["Sn", "4b", 0, 0, 0.5], ["As", "8d", 0.2498, 0.25, 0.125]], "relaxed_in": "r²SCAN+rVV10", "starting_structure": "a calculated one from the Materials Project"}, "ground_state": {"method": "r²SCAN+rVV10", "program": "dft", "energy_above_hull_meV_per_atom": 0, "magnetic_order": "none"}, "notes_on_the_results": {"notes": ["The longitudinal e is largest in size along (x, y, z) = (0.58, 0.58, 0.58), at +0.08 C/m². Of that, −0.63 comes from the electrons with the atoms held, and +0.71 from the atoms' shifts.", "A plate's most nearly longitudinal thickness vibration has a coupling k² of up to 0.1%, with the plate's normal along (x, y, z) = (0.59, 0.59, 0.56). Along it, the static permittivity with the cell held is 12.0, and the stiffness against stretching is 100 GPa. A shear thickness vibration's k² is up to 0.2%, with the normal along the lattice's [110].", "In a film that its substrate holds in the plane, the transverse coefficient e₃₁,f, which is the charge on its faces for a stretch in the plane, is up to 0.09 C/m² in size, with the film's normal along a. The harvesting figure e₃₁,f²/ε is up to 0.1 GPa, with the normal along a, where the film's relative permittivity is 11.7.", "In size, the largest longitudinal d is 1.2 pC/N, along (x, y, z) = (0.58, 0.58, 0.58). The largest voltage coefficient g of a plate with electrodes on its faces, which is d over the free crystal's permittivity, both along its normal, is 11.7 mV m/N, along (x, y, z) = (0.58, 0.58, 0.57). The largest shear coefficient of any cut is 2.4 pC/N in size, with the field along a, and the shear in the plane normal to the field. The crystal isn't polar, so an equal pressure on all sides gives no polarisation.", "No total e here reaches 0.1 C/m², and two programs' values can differ by 0.02 C/m², so e and the figures that follow from it are rough.", "The remaining notes are on the crystal's structure and ground state.", "At its size, the gap in r²SCAN+rVV10 is typically 20 to 40% too narrow, by our tests, and can be under half the real one."]}, "run_times": {"this_property": ["r²SCAN+rVV10 finite-difference Γ-point phonons with their ground state (8 atoms, 5×5×5 k-mesh): 2.8 min on 16 vCPUs (Intel Xeon).", "r²SCAN DFPT permittivity and Born charges with their ground state (8 atoms, 5×5×5 k-mesh, 10×10×10 k-mesh for the field's response in a reduced basis): 5.4 min on 16 vCPUs (AMD EPYC).", "r²SCAN+rVV10 single point with Berry-phase polarisation, 5 runs (8 atoms, 6×6×6 k-mesh): 65 s to 2.3 min each on 4 vCPUs (Intel Xeon), summing to 8.3 min.", "Together these used 2.7 vCPU-hours."]}}